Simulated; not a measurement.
{"formula": "Ca3Al2Si3O12", "space_group": "Ia-3d", "property": "phonon spectrum", "method": {"name": "harmonic phonons by finite displacements in r²SCAN", "program": "The DFT code for the forces and phonopy 4.13 for the interpolation, with our own scripts for the force constants and sums", "known_error": "In our tests of r²SCAN on insulators without moments, the highest optical frequency at Γ, without any longitudinal shift, was typically 1.3% from the measured one (91 crystals) and the entropy at 298 K 1.2% (62), with nine in ten within about 6 and 4%, but one soft polar mode was 30% too low."}, "notes": ["The force constants are from frozen waves at 3 distinct wavevectors, on a superlattice that is at least 20 Å across.", "The LO–TO splitting is from Born charges and ε∞ found by perturbation theory with r²SCAN.", "The sums over the modes are given whether or not the crystal survives to each temperature, and leave out anharmonicity and thermal expansion.", "An instability between the calculated wavevectors could be missed, as could a weak one to a uniform strain.", "The Debye temperature is that of a Debye spectrum with the same mean frequency, and can lie far from the usual one, which rests on the sound waves.", "The dispersion's lines are in the reciprocal axes of the conventional cell, and run from Γ up to the wave that doubles the primitive cell. A point with * is interpolated, which is least sure for the lowest branches, and can make a real mode imaginary. At ζ = 0 the longitudinal modes have their shift for that direction. Only the lowest and the highest modes are listed, and … stands for the rest.", "The remaining notes are on the crystal's structure and ground state.", "The gap in r²SCAN is typically 20 to 30% too narrow, by our tests."], "values": {"has_imaginary_modes": false, "highest_frequency_cm-1": 1010, "optical_frequencies_at_gamma_cm-1": [153, 153, 153, 158, 158, 158, 179, 179, 179, 181, 181, 183, 183, 183, 184, 184, 184, 191, 191, 191, 192, 192, 192, 193, 202, 204, 204, 204, 233, 233, 233, 234, 234, 239, 239, 239, 239, 239, 239, 244, 244, 244, 250, 250, 250, 277, 277, 277, 290, 290, 290, 294, 298, 298, 299, 299, 299, 299, 299, 299, 300, 300, 300, 302, 313, 313, 313, 319, 319, 330, 330, 330, 330, 330, 330, 330, 330, 333, 333, 333, 350, 350, 350, 352, 352, 352, 354, 354, 354, 368, 368, 374, 376, 381, 384, 384, 384, 386, 386, 386, 390, 390, 390, 393, 393, 399, 399, 399, 403, 403, 403, 410, 410, 410, 414, 414, 419, 419, 419, 422, 422, 438, 438, 438, 440, 440, 440, 442, 442, 457, 457, 466, 467, 467, 467, 467, 467, 467, 470, 470, 470, 477, 477, 477, 488, 495, 495, 495, 507, 507, 507, 510, 510, 510, 519, 519, 519, 528, 528, 542, 542, 542, 551, 554, 554, 565, 565, 565, 572, 573, 573, 573, 588, 588, 592, 592, 592, 608, 608, 608, 616, 616, 616, 628, 628, 628, 636, 636, 657, 817, 817, 817, 829, 829, 831, 831, 831, 836, 836, 836, 843, 843, 843, 845, 845, 845, 854, 854, 854, 855, 862, 862, 862, 864, 864, 878, 878, 878, 878, 884, 884, 892, 892, 897, 897, 897, 911, 911, 911, 931, 931, 931, 979, 985, 1008, 1008, 1008], "frequencies_at_zone_boundary_cm-1": {"N": [102, 102, 108, 108, 155, 155, 156, 156, 165, 165, 166, 166, 171, 171, 175, 175, 176, 176, 185, 185, 193, 193, 199, 199, 202, 202, 208, 208, 217, 217, 218, 218, 226, 226, 227, 227, 236, 236, 238, 238, 246, 246, 252, 252, 259, 259, 263, 263, 265, 265, 269, 269, 270, 270, 276, 276, 289, 289, 292, 292, 297, 297, 300, 300, 306, 306, 316, 316, 318, 318, 321, 321, 323, 323, 326, 326, 330, 330, 333, 333, 341, 341, 346, 346, 355, 355, 356, 356, 361, 361, 366, 366, 368, 368, 371, 371, 378, 378, 383, 383, 386, 386, 391, 391, 393, 393, 399, 399, 405, 405, 409, 409, 410, 410, 412, 412, 414, 414, 420, 420, 421, 421, 422, 422, 430, 430, 436, 436, 440, 440, 445, 445, 448, 448, 458, 458, 459, 459, 462, 462, 469, 469, 484, 484, 489, 489, 495, 495, 498, 498, 500, 500, 507, 507, 508, 508, 517, 517, 521, 521, 533, 533, 534, 534, 543, 543, 561, 561, 573, 573, 575, 575, 577, 577, 583, 583, 584, 584, 594, 594, 603, 603, 622, 622, 623, 623, 626, 626, 630, 630, 640, 640, 826, 826, 828, 828, 830, 830, 832, 832, 834, 834, 836, 836, 841, 841, 849, 849, 850, 850, 851, 851, 858, 858, 864, 864, 871, 871, 875, 875, 877, 877, 883, 883, 891, 891, 891, 891, 911, 911, 926, 926, 947, 947, 988, 988, 990, 990, 1010, 1010], "H": [130, 130, 130, 130, 130, 130, 138, 138, 142, 142, 142, 142, 184, 184, 184, 184, 184, 184, 185, 185, 185, 185, 209, 209, 209, 209, 219, 219, 219, 219, 219, 219, 228, 228, 234, 234, 234, 234, 234, 234, 251, 251, 251, 251, 251, 251, 280, 280, 280, 280, 280, 280, 280, 280, 282, 282, 286, 286, 286, 286, 290, 290, 290, 290, 290, 290, 308, 308, 308, 308, 308, 308, 326, 326, 326, 326, 326, 326, 334, 334, 344, 344, 344, 344, 347, 347, 347, 347, 347, 347, 371, 371, 371, 371, 371, 371, 387, 387, 387, 387, 387, 387, 397, 397, 397, 397, 402, 402, 402, 402, 402, 402, 415, 415, 421, 421, 421, 421, 421, 421, 427, 427, 427, 427, 442, 442, 442, 442, 442, 442, 447, 447, 452, 452, 452, 452, 452, 452, 457, 457, 457, 457, 457, 457, 497, 497, 497, 497, 497, 497, 500, 500, 500, 500, 502, 502, 531, 531, 531, 531, 531, 531, 540, 540, 540, 540, 540, 540, 580, 580, 580, 580, 586, 586, 586, 586, 586, 586, 588, 588, 604, 604, 604, 604, 604, 604, 636, 636, 636, 636, 636, 636, 820, 820, 820, 820, 833, 833, 833, 833, 833, 833, 850, 850, 850, 850, 850, 850, 854, 854, 854, 854, 858, 858, 858, 858, 858, 858, 875, 875, 875, 875, 875, 875, 886, 886, 916, 916, 916, 916, 916, 916, 962, 962, 992, 992, 992, 992, 992, 992]}, "dispersion_cm-1": {"(ζ, 0, 0)": {"ζ = 0": [0, 0, 0, 153, 153, 155, 158, 158, 158, 179, 179, 179, 181, 181, 183, 183, 184, 184, 184, 187, 191, 191, 191, 192, 192, 192, 193, 202, 204, 204, 206, "…", 931, 931, 931, 979, 985, 1001, 1008, 1008, 1008], "ζ = 1/2*": [74, 74, 128, 140, 148, 148, 148, 150, 157, 157, 158, 165, 165, 174, 174, 179, 181, 183, 185, 185, 196, 196, "…", 983, 985, 998, 1003, 1003, 1003], "ζ = 1": [130, 130, 130, 130, 130, 130, 138, 138, 142, 142, 142, 142, 184, 184, 184, 184, 184, 184, 185, 185, 185, 185, 209, 209, 209, 209, 219, 219, 219, 219, 219, 219, 228, 228, 234, 234, 234, 234, 234, 234, 251, 251, 251, 251, 251, 251, 280, 280, 280, 280, 280, 280, 280, 280, 282, 282, 286, 286, 286, 286, 290, 290, 290, 290, 290, 290, "…", 875, 875, 875, 875, 875, 875, 886, 886, 916, 916, 916, 916, 916, 916, 962, 962, 992, 992, 992, 992, 992, 992]}, "(ζ, ζ, 0)": {"ζ = 0": [0, 0, 0, 153, 153, 155, 158, 158, 158, 179, 179, 179, 181, 181, 183, 183, 184, 184, 184, 187, 191, 191, 191, 192, 192, 192, 193, 202, 204, 204, 206, "…", 931, 931, 931, 979, 985, 1001, 1008, 1008, 1008], "ζ = 1/4*": [53, 56, 91, 141, 148, 155, 156, 158, 162, 162, 171, 172, 172, 174, 174, "…", 985, 996, 1002, 1009, 1010], "ζ = 1/2": [102, 102, 108, 108, 155, 155, 156, 156, 165, 165, 166, 166, 171, 171, 175, 175, 176, 176, 185, 185, 193, 193, 199, 199, 202, 202, 208, 208, 217, 217, "…", 926, 926, 947, 947, 988, 988, 990, 990, 1010, 1010]}, "(ζ, ζ, ζ)": {"ζ = 0": [0, 0, 0, 153, 153, 155, 158, 158, 158, 179, 179, 179, 181, 181, 183, 183, 184, 184, 184, 187, 191, 191, 191, 192, 192, 192, 193, 202, 204, 204, 206, "…", 931, 931, 931, 979, 985, 1001, 1008, 1008, 1008], "ζ = 1/2*": [120, 120, 120, 120, 135, 135, 135, 135, 172, 172, 172, 172, 174, 174, 174, 174, 189, 189, 189, 189, 202, 202, 202, 202, 208, 208, 208, 208, 212, 212, 212, 212, 224, 224, 224, 224, 238, 238, 238, 238, 242, 242, 242, 242, 258, 258, 258, 258, 270, 270, 270, 270, 270, 270, 270, 270, 284, 284, 284, 284, "…", 886, 886, 886, 886, 891, 891, 891, 891, 914, 914, 914, 914, 965, 965, 965, 965, 1005, 1005, 1005, 1005], "ζ = 1": [130, 130, 130, 130, 130, 130, 138, 138, 142, 142, 142, 142, 184, 184, 184, 184, 184, 184, 185, 185, 185, 185, 209, 209, 209, 209, 219, 219, 219, 219, 219, 219, 228, 228, 234, 234, 234, 234, 234, 234, 251, 251, 251, 251, 251, 251, 280, 280, 280, 280, 280, 280, 280, 280, 282, 282, 286, 286, 286, 286, 290, 290, 290, 290, 290, 290, "…", 875, 875, 875, 875, 875, 875, 886, 886, 916, 916, 916, 916, 916, 916, 962, 962, 992, 992, 992, 992, 992, 992]}}, "density_of_states": {"bin_width_cm-1": 100, "percent_of_modes": [1, 9, 17, 18, 18, 12, 5, 0, 15, 4, 1]}, "mean_frequency_cm-1": 477, "mean_frequency_by_element_cm-1": {"Ca": 254, "Al": 401, "Si": 584, "O": 518}, "debye_temperature_of_the_mean_frequency_K": 914, "widest_gap_cm-1": 160, "branch_groups": [{"branches": 192, "range_cm-1": [0, 657], "kinetic_energy_percent": {"O": 58, "Ca": 19, "Al": 12, "Si": 11}}, {"branches": 48, "range_cm-1": [817, 1010], "kinetic_energy_percent": {"O": 67, "Si": 32}}], "zero_point_energy_meV_per_atom": 88.6, "vibrational_free_energy_meV_per_atom": {"50 K": 89, "100 K": 88, "200 K": 84, "298 K": 73, "600 K": 10, "1000 K": -126}, "vibrational_entropy_J_per_K_mol_atoms": {"50 K": 0.2, "100 K": 1.8, "200 K": 7.2, "298 K": 12.8, "600 K": 26.5, "1000 K": 38.3}, "isochoric_heat_capacity_J_per_K_mol_atoms": {"50 K": 0.8, "100 K": 4.3, "200 K": 11.8, "298 K": 16.4, "600 K": 22.0, "1000 K": 23.8}, "isochoric_specific_heat_at_298_K_J_per_g_K": 0.729, "mean_on_site_force_constant_N_per_m": {"Ca": 179, "Al": 284, "Si": 700, "O": 301}, "rms_displacement_along_one_axis_at_298_K_Å": {"Ca": 0.068, "Al": 0.059, "Si": 0.053, "O": 0.066}, "rms_displacement_along_one_axis_at_0_K_Å": {"Ca": 0.044, "Al": 0.043, "Si": 0.038, "O": 0.05}}, "measured": ["The measured heat capacity is 16.51 J/(K·mol of atoms), at 298 K (assessed by Robie and Hemingway, U.S. Geological Survey Bulletin 2131, 1995).", "The measured standard entropy is 13.01 J/(K·mol of atoms), at 298 K (assessed by Robie and Hemingway, U.S. Geological Survey Bulletin 2131, 1995).", "A measured heat capacity is at constant pressure, and so tends to lie above one at constant volume. It also includes any share of the spins and of the conduction electrons.", "A measured entropy includes any share of the spins and of the conduction electrons, and what expansion adds, which a value at a fixed volume leaves out.", "Measured: Debye temperature 819 K (298 K, from elastic constants).", "Measured: Debye temperature 824 K (grossular garnet, 300 K).", "Measured: heat capacity 79 cal/(mol K), or 16.53 J/(K·mol of atoms) (298 K).", "Measured: heat capacity 332 J/(mol K) (grossular (garnet)).", "Measured: standard entropy 254.72 J/(mol K), or 12.736 J/(K·mol of atoms) (grossular, 298 K).", "Measured: standard entropy 260.12 J/(mol K) (grossular, 298 K, calorimetry).", "Measured: standard entropy 254.68 J/(mol K) (grossularite, 298.15 K)."], "structure": {"cell": {"a": 11.846}, "sites": [["Ca", "24c", 0.125, 0, 0.25], ["Al", "16a", 0, 0, 0], ["Si", "24d", 0.375, 0, 0.25], ["O", "96h", 0.0383, 0.0451, 0.6512]], "relaxed_in": "r²SCAN", "starting_structure": "a measured one from the Crystallography Open Database"}, "ground_state": {"method": "r²SCAN", "program": "dft", "energy_above_hull_meV_per_atom": 0, "magnetic_order": "none"}, "notes_on_the_results": {"notes": ["The optical frequencies at Γ are without the shift of the longitudinal modes, which takes none above the highest.", "The zone's boundary is listed only where a wave doubles the cell. The softest mode there has 38% of its kinetic energy on O, 34% on Ca, 16% on Si and 12% on Al, and moves the atoms mostly across the wavevector. Ca moves furthest."]}, "run_times": {"this_property": ["r²SCAN single point (80 atoms, 16 k-points): 58 s on 4 vCPUs (AMD EPYC).", "r²SCAN single point, 18 runs: from 26 s (80 atoms, 16 k-points) to 71 s (160 atoms, 2×2×2 k-mesh) on 16 vCPUs (AMD EPYC), summing to 12 min.", "r²SCAN single point, 31 runs (160 atoms, 8 k-points): 39 to 70 s each on 16 vCPUs (AMD EPYC), summing to 27 min.", "r²SCAN DFPT permittivity and Born charges with their ground state (80 atoms, 3×3×3 k-mesh, further k-points of its own for the field's response): 54 s on 16 vCPUs (AMD EPYC).", "phonopy, phonon spectrum and thermal properties from given force constants (80 atoms): 33 s on 4 vCPUs (Intel Xeon).", "phonopy, phonon density of states from given force constants (80 atoms): 6 s on 4 vCPUs (Intel Xeon).", "phonopy, phonon dispersion from given force constants (80 atoms): 9 s on 4 vCPUs (Intel Xeon).", "Together these used 11 vCPU-hours."]}}